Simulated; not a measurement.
{"subject": "Diffusion of one W adatom on Ta(110) with Bi in a quarter of its top layer", "series": ["Adatoms on Ta(110) with Bi in a quarter of its top layer, in which the adatom changes", "W adatoms on Ta(110), with a solute in a quarter of its top layer, in which the solute changes"], "substrate": "The cell has Bi₄Ta₆₀ and one adatom, in 11.41 × 11.41 Å at 109°, and is 22.5 Å high. It was cut from the bcc crystal (a = 3.294 Å in r²SCAN+rVV10), with close-packed rows along x, and its lowest 32 atoms are held. The added element's arrangement is a chosen model, p(2×2), and wasn't compared with others, such as mixed, clustered or misfitted ones. The clean slab was relaxed in each semilocal method, also from one random shake, which found nothing lower by over 0.02 eV. The lowest site's slab was also relaxed without its adatom. It ended under that clean slab, by 0.12 eV in r²SCAN+rVV10 (with atoms moved by up to 0.8 Å), 0.05 eV in PBEsol (with atoms moved by up to 0.7 Å) and 0.22 eV in RPBE (with atoms moved by up to 0.8 Å). So there adsorption energies count from that reconstructed layer, which this cell's size may select, and whose arrangement the site may or may not share. The clean surface's other values, the changes from it and the names of places are of the first structure. No other reconstruction was tried, whatever the real face does.", "method": {"r²SCAN+rVV10": "Plane-wave PAW in the DFT code, with a cutoff of 450 eV (the middle of a smooth one), 3 × 3 k-points centred on Γ, Gaussian smearing of 0.15 eV extrapolated to zero, and a dipole correction. Spin is collinear, with a free moment. Each site and saddle is converged to 0.03 eV/Å on DFT's own forces, and each saddle's DFT curvature along its path is negative or nearly zero, unless a doubt says otherwise. Forces had an SCF tolerance of 1e-6 eV an atom, which is looser than the default. Each energy had the default, and the program's search for lower electronic states.", "PBEsol": "Converged in the same way at its own lattice constant (-0.4%), with a cutoff of 420 eV. Its points began at r²SCAN+rVV10's, and it had no search of its own for other sites or paths.", "RPBE": "Converged in the same way at its own lattice constant (+1.4%), with a cutoff of 420 eV. Its points began at r²SCAN+rVV10's, and it had no search of its own for other sites or paths.", "search": "The learned potential PET-MAD-S v1.6.0 and then PET-OMAD-S v1.0.0, corrected to this case's 136 r²SCAN+rVV10 points, proposed the structures. From 13 unlike places it found 7 sites and traced 84 paths between sites, and 6 exchanges with one surface atom, of which DFT followed the lowest if it came within about 0.6 eV of the hops. Every energy here is DFT's, but which sites a saddle joins, and the stability of each point in other directions, rest on that corrected potential.", "left_out": "The energies have no zero-point or thermal part, and no spin–orbit coupling. The cell is neutral, and the surface has no defects but those named."}, "known_errors": ["No measurement on a strained, capped, alloyed or partly covered metal was compared. Against 87 measured barriers on flat faces, mostly of metals, r²SCAN+rVV10's median error is 26% (0.08 eV), more often too high than too low, which misses our mark of 20%. Between cases that share an adatom or a substrate and differ by over 0.1 eV, it has the right order in 169 of 186 pairs, with a mean error of 47% of the mean difference. The measurements have errors too, and those of different laboratories sometimes differ severalfold. On the 67 that all three have, the median errors are 25% in r²SCAN+rVV10, 26% in PBEsol and 19% in RPBE.", "Against 26 measured adsorption energies of metal atoms, nearly all on metals, r²SCAN+rVV10's median error is 26% (0.53 eV; always guessing the measured median gives 15%), and it binds too strongly in 21. That misses our mark of 10%.", "A harder search from other starts, begun on another potential, was made for 24 random cases of this sort. It changed none of 31 barriers by over 0.03 eV, and 2 more had a value in only one of the searches. Rearranged structures are only met by chance, and it met one over 0.1 eV below the usual search's lowest in 1 of those cases. In one its lowest site was 1.6 eV (20%) higher.", "In 15 random cases on flat metals, two more layers with a finer k-mesh and more vacuum changed barriers by a mean of 0.01 eV (2% of their mean size) and at most 0.03 eV, and adsorption energies by a mean of 0.04 eV (1% or less of their mean size) and at most 0.14 eV. In 1 case the larger cell gave no barrier. In one more the two cells' lowest sites were unlike structures, 2.8 eV apart.", "In 11 random cases on flat metals, a wider cell changed barriers by a mean of 0.01 eV (3% of their mean size) and at most 0.07 eV, and adsorption energies by a mean of 0.04 eV (1% of their mean size) and at most 0.11 eV. In one more the two cells' lowest sites were unlike structures, 1.1 eV apart."], "meanings": "An adsorption energy is from the clean slab and the free atom, and is negative where the atom binds. A barrier for hopping is the highest saddle on the lowest route that was found from the adatom's lowest site to a copy of it, less that site's energy. A structure counts as rearranged, and not as a site, if an atom of the slab has left its place, or if the adatom lies over 2 Å below where it would touch the slab from above (by covalent radii). In an exchange the adatom takes a surface atom's place, and that atom becomes the adatom. Its barrier also counts from the lowest site.", "doubts": ["Some of these results are doubtful; see the notes after them."], "energies_eV": {"barrier for hopping, in the easiest direction": {"r²SCAN+rVV10": 1.078, "PBEsol": 1.115, "RPBE": 0.849}, "barrier for exchange with a surface atom": {"r²SCAN+rVV10": 0.217, "PBEsol": 0.319, "RPBE": 0.267}, "adsorption energy": {"r²SCAN+rVV10": -5.409, "PBEsol": -6.328, "RPBE": -5.065}, "adsorption energy in the rearranged structure": {"r²SCAN+rVV10": -8.749}}, "agreement_between_methods": ["The barrier for hopping spans 0.266 eV among these 3 methods, or 26% of their mean size.", "The adsorption energy spans 1.263 eV among these 3 methods, or 23% of their mean size.", "Of the easiest hop and exchange, exchange is lower in r²SCAN+rVV10, PBEsol and RPBE.", "They agree on the sign of each energy that more than one of them gives."], "routes_in_r²SCAN+rVV10": {"barrier for hopping, in the easiest direction": "Routes of this height span the whole plane. On the corrected potential one of them has 6 moves, of 2.1, 0.1, 2.1, 0.2, 3.5 and 0.2 Å, and advances by (-5.7, 0.0) Å. A move of under 0.3 Å is the surface's own rearrangement, such as a dimer's flip. At its highest saddle it is mostly the surface's atoms that move.", "barrier for exchange with a surface atom": "On the corrected potential the Ta atom that is pushed out ends 3.5 Å from where the adatom was."}, "sites_and_saddles_in_r²SCAN+rVV10": {"lowest site": {"nearest_neighbours_A": "1 Ta at 2.49, 1 Ta at 2.52, 1 Ta at 2.57", "height_over_the_clean_slab's_outermost_atom_A": 1.13, "most_displaced_atom_of_the_slab": "Bi, by 0.79 Å", "adatom's_Bader_charge_e": -0.52, "adatom's_Hirshfeld_moment_muB": 0.0, "atoms_around_the_adatom_A": "W 0.00 0.00 0.00; Ta 0.63 1.58 -1.82; Ta -1.29 -1.11 -1.86; Ta 1.55 -1.14 -1.70; Bi -2.32 1.53 -1.02; Bi -0.12 -3.84 -1.29; Ta -0.36 0.35 -4.13"}, "saddle of the hop": {"energy_over_the_lowest_site_eV": 1.078, "nearest_neighbours_A": "1 Ta at 2.53, 1 Ta at 2.56, 1 Ta at 2.62", "height_over_the_clean_slab's_outermost_atom_A": 1.21, "most_displaced_atom_of_the_slab": "Bi, by 1.68 Å, with its neighbours 1 Ta at 2.91, 1 Ta at 2.93, 1 W at 3.00, 1 Ta at 3.10, 1 Ta at 3.24 Å", "adatom's_Bader_charge_e": -0.48, "adatom's_Hirshfeld_moment_muB": 0.0, "adatom's_rough_share_of_the_motion_along_the_path": 0.0, "atoms_around_the_adatom_A": "W 0.00 0.00 0.00; Ta -1.39 -0.93 -1.90; Ta 0.65 1.56 -1.92; Ta 1.57 -1.14 -1.76; Bi -2.04 2.04 -0.66; Bi 0.18 -2.99 0.04; Bi 3.76 1.20 -1.32"}, "saddle of the exchange": {"energy_over_the_lowest_site_eV": 0.217, "nearest_neighbours_A": "1 Ta at 2.46, 1 Ta at 2.54, 1 Ta at 2.62", "height_over_the_clean_slab's_outermost_atom_A": 0.92, "most_displaced_atom_of_the_slab": "Bi, by 0.98 Å, with its neighbours 2 Ta at 2.89, 1 Ta at 2.95, 1 Ta at 3.04, 1 Ta at 3.12, 1 Ta at 3.33 Å", "adatom's_Bader_charge_e": -0.51, "adatom's_Hirshfeld_moment_muB": 0.0, "adatom's_rough_share_of_the_motion_along_the_path": 0.24, "atoms_around_the_adatom_A": "W 0.00 0.00 0.00; Ta -1.06 -1.45 -1.68; Ta -1.39 1.44 -1.57; Ta 1.50 1.39 -1.63; Bi 2.40 -1.32 -0.97; Ta 0.51 -0.12 -3.83"}, "end of the exchange": {"nearest_neighbours_A": "1 Ta at 2.48, 1 Ta at 2.68, 1 Ta at 2.75, 1 Ta at 2.79, 1 Ta at 2.87", "height_over_the_clean_slab's_outermost_atom_A": -0.79, "most_displaced_atom_of_the_slab": "Ta, by 2.54 Å, with its neighbours 1 W at 2.48, 1 Ta at 2.62, 1 Ta at 2.71 Å", "place": "in the place of the atom that it pushed out", "adatom's_Bader_charge_e": -0.55, "adatom's_Hirshfeld_moment_muB": -0.01, "cell's_moment_muB": 0.62, "atoms_around_the_adatom_A": "W 0.00 0.00 0.00; Ta -0.55 -1.38 1.98; Ta -0.90 -1.24 -2.20; Ta 0.98 1.50 -2.09; Ta -0.95 2.62 0.18; Ta 1.02 -2.67 0.19; Bi 2.76 0.55 0.67; Bi -2.91 -0.03 0.86; Ta 1.96 -1.17 -2.07; Ta -1.87 1.45 -2.11; Ta -1.82 -2.68 0.08; Ta 1.74 3.38 0.04"}, "other site 1": {"energy_over_the_lowest_site_eV": 0.046, "nearest_neighbours_A": "1 Ta at 2.43, 1 Ta at 2.59, 1 Ta at 2.62, 1 Bi at 2.70", "height_over_the_clean_slab's_outermost_atom_A": 0.8, "most_displaced_atom_of_the_slab": "Bi, by 0.98 Å, with its neighbours 1 Ta at 2.90, 1 Ta at 2.92, 1 Ta at 2.94, 1 Ta at 2.97, 1 Ta at 3.01, 1 Ta at 3.45 Å", "adatom's_Bader_charge_e": -0.5, "adatom's_Hirshfeld_moment_muB": 0.0, "atoms_around_the_adatom_A": "W 0.00 0.00 0.00; Ta -1.02 -1.57 -1.54; Ta 1.84 -1.04 -1.50; Ta -1.91 1.12 -1.40; Bi 0.79 2.45 -0.82; Ta 0.01 0.25 -3.56"}, "other site 2": {"energy_over_the_lowest_site_eV": 0.242, "nearest_neighbours_A": "1 Ta at 2.46, 1 Ta at 2.53, 1 Ta at 2.61", "height_over_the_clean_slab's_outermost_atom_A": 1.14, "most_displaced_atom_of_the_slab": "Bi, by 1.21 Å, with its neighbours 1 W at 2.91, 1 Ta at 2.91, 1 Ta at 3.01, 1 Ta at 3.02, 2 Ta at 3.04, 1 Ta at 3.45 Å", "adatom's_Bader_charge_e": -0.49, "adatom's_Hirshfeld_moment_muB": 0.0, "atoms_around_the_adatom_A": "W 0.00 0.00 0.00; Ta 1.08 1.20 -1.85; Ta -1.72 0.29 -1.83; Ta 0.87 -1.70 -1.78; Bi -1.73 -2.32 -0.32; Ta -0.16 -0.36 -4.10"}, "rearranged structure": {"energy_over_the_lowest_site_eV": -3.34, "nearest_neighbours_A": "2 Ta at 2.69, 2 Ta at 2.71, 1 Ta at 2.75, 1 Ta at 2.79, 1 Bi at 2.84", "height_over_the_clean_slab's_outermost_atom_A": -0.67, "most_displaced_atom_of_the_slab": "Bi, by 2.28 Å, with its neighbours 1 W at 2.84, 1 Ta at 2.84, 2 Ta at 3.12 Å", "adatom's_Bader_charge_e": -0.79, "adatom's_Hirshfeld_moment_muB": 0.0, "atoms_around_the_adatom_A": "W 0.00 0.00 0.00; Ta 0.87 -2.54 -0.06; Ta -2.69 -0.02 -0.06; Ta 2.71 0.13 0.01; Ta -0.78 2.60 0.01; Ta -0.91 -1.29 -2.25; Ta 1.00 1.41 -2.20; Bi 0.97 1.37 2.29; Ta -1.86 1.41 -2.28; Ta 1.95 -1.29 -2.28; Ta -1.89 -2.67 0.04; Ta 2.02 2.86 0.10"}}, "clean_surface": {"work_function_eV": {"r²SCAN+rVV10": 4.08, "PBEsol": 4.09, "RPBE": 3.83}, "top_layer's_d_band_centre_from_the_Fermi_level_eV": {"r²SCAN+rVV10": {"Ta": 1.09}}}, "free_atom": {"moment_muB": {"r²SCAN+rVV10": 6.0, "PBEsol": 6.0, "RPBE": 6.0}, "note": "Each is that method's lowest state, while the real atom has 4 unpaired electrons (by ASE's table)."}, "notes_on_the_results": {"doubts": ["r²SCAN+rVV10 converged on a lower minimum than the one given, which the search's last paths don't include, so it may have missed a lower site.", "The search met a structure in which the atom has gone beneath the surface, or displaced or reacted with its atoms, and which is 3.34 eV lower in r²SCAN+rVV10. So any barriers are those of a metastable adatom, and the barrier to that structure, which wasn't calculated, may be lower.", "In r²SCAN+rVV10 a path between sites that is lower than the hop leads down into a rearranged structure, on the corrected potential. It wasn't counted as a hop, so the atom may well sink or react before it hops, and no rates are given.", "At the lowest site an atom far from the adatom has moved by 0.8 Å, so its energy probably depends on the cell's size.", "At the saddle of the hop an atom far from the adatom has moved by 0.7 Å, so its energy probably depends on the cell's size.", "At the saddle of the exchange an atom far from the adatom has moved by 0.8 Å, so its energy probably depends on the cell's size.", "At the end of the exchange an atom far from the adatom has moved by 0.8 Å, so its energy probably depends on the cell's size."]}, "run_times": ["r²SCAN+rVV10 relaxation of a bulk metal in the DFT code (1 atoms): 12 s on 8 vCPUs (AMD EPYC).", "r²SCAN+rVV10 relaxation of a clean slab (64 atoms): 1,118 s on 16 vCPUs (AMD EPYC).", "search for sites and paths on the learned potential PET-MAD-S v1.6.0 (65 atoms): 3,332 s on 8 vCPUs (AMD EPYC).", "r²SCAN+rVV10 single points that steer the search in the DFT code, 23 runs (65 atoms): 453 to 1,418 s each on 16 vCPUs (AMD EPYC, AMD EPYC 9755, Intel Xeon, Intel Xeon 6975P-C).", "search for sites and paths on the learned potential PET-OMAD-S v1.0.0, corrected to the DFT points so far, 13 runs (65 atoms): 1,401 to 4,249 s each on 16 vCPUs (AMD EPYC, Intel Xeon).", "r²SCAN+rVV10 points that settle a minimum, and its search for lower states, in the DFT code, 7 runs (65 atoms): 1,213 to 7,121 s each on 16 vCPUs (AMD EPYC, Intel Xeon).", "r²SCAN+rVV10 points that settle a saddle, and its search for lower states, in the DFT code, 5 runs (65 atoms): 1,903 to 3,661 s each on 16 vCPUs (AMD EPYC, Intel Xeon).", "r²SCAN+rVV10 single points that steer the search in the DFT code, 7 runs (65 atoms): 16 to 53 s each on one H100.", "r²SCAN+rVV10 points that settle a saddle, and its search for lower states, in the DFT code, 5 runs (65 atoms): 81 to 121 s each on one H100.", "r²SCAN+rVV10 points that settle a minimum, and its search for lower states, in the DFT code (65 atoms): 82 s on one H100.", "r²SCAN+rVV10 single point of a clean slab, with the search for lower states, in the DFT code (64 atoms): 1,264 s on 16 vCPUs (Intel Xeon).", "r²SCAN+rVV10 states of a free atom in the DFT code (1 atoms): 31 s on 8 vCPUs (AMD EPYC).", "PBEsol relaxation of a bulk metal in the DFT code (1 atoms): 8 s on 8 vCPUs (AMD EPYC).", "PBEsol relaxation of a clean slab, 2 runs (64 atoms): 104 to 1,097 s each on 16 vCPUs (Intel Xeon).", "PBEsol single point of a clean slab, with the search for lower states, in the DFT code (64 atoms): 557 s on 16 vCPUs (AMD EPYC).", "PBEsol states of a free atom in the DFT code (1 atoms): 13 s on 8 vCPUs (AMD EPYC).", "PBEsol points that settle a minimum, and its search for lower states, in the DFT code, 3 runs (65 atoms): 43 to 50 s each on one H100.", "PBEsol points that settle a saddle, and its search for lower states, in the DFT code, 2 runs (65 atoms): 56 to 57 s each on one H100.", "RPBE relaxation of a bulk metal in the DFT code (1 atoms): 9 s on 8 vCPUs (AMD EPYC).", "RPBE relaxation of a clean slab, 2 runs (64 atoms): 44 to 971 s each on 16 vCPUs (Intel Xeon, Intel Xeon 6975P-C).", "RPBE single point of a clean slab, with the search for lower states, in the DFT code (64 atoms): 834 s on 16 vCPUs (Intel Xeon 6975P-C).", "RPBE states of a free atom in the DFT code (1 atoms): 13 s on 8 vCPUs (AMD EPYC).", "RPBE points that settle a minimum, and its search for lower states, in the DFT code, 3 runs (65 atoms): 52 to 63 s each on one H100.", "RPBE points that settle a saddle, and its search for lower states, in the DFT code, 2 runs (65 atoms): 59 to 69 s each on one H100.", "r²SCAN+rVV10 relaxation of a clean slab (64 atoms): 26 s on one H100.", "r²SCAN+rVV10 single point of a clean slab, with the search for lower states, in the DFT code (64 atoms): 46 s on one H100.", "PBEsol relaxation of a clean slab (64 atoms): 15 s on one H100.", "PBEsol single point of a clean slab, with the search for lower states, in the DFT code (64 atoms): 35 s on one H100.", "RPBE relaxation of a clean slab (64 atoms): 17 s on one H100.", "RPBE single point of a clean slab, with the search for lower states, in the DFT code (64 atoms): 29 s on one H100."]}